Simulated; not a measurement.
{"formula": "BaHI3O9", "space_group": "P2_1/c", "property": "refractive index and optical absorption", "method": {"name": "r²SCAN by independent particles, moved to HSE06's gap, without excitons, local fields, phonons or spin–orbit coupling", "program": "dft", "known_error": "In our tests on 54 crystals with direct gaps over 1.2 eV, it missed the refractive index measured below the gap by 3% on average, while Abbe numbers were about a quarter too high, and absorption near the edge was often only half the measured."}, "notes": ["If p, d or f levels of I form a band edge, spin–orbit coupling mixes them, which can brighten a weak or forbidden transition, though not one that parity forbids, and can shrink the spread between polarisations.", "Coordinates of k are in the reciprocal axes of the conventional cell.", "The remaining notes are on the crystal's structure and ground state.", "The gap in r²SCAN is typically 20 to 30% too narrow, by our tests.", "With spin–orbit coupling a gap in r²SCAN is usually too narrow, so it needn't be nearer the real one than the gap without."], "caution": "Some of these results are doubtful; see the notes after them.", "values": {"refractive_index_at_long_wavelengths": 1.96, "electronic_permittivity": 3.86, "refractive_index_at_589_nm": 2.02, "refractive_index_at_589_nm_by_polarisation": {"along b": 1.99, "at 12° from c": 2.02, "at 15° from a": 2.05}, "birefringence_at_long_wavelengths": 0.052, "birefringence_at_589_nm": 0.061, "abbe_number": 26, "onset_of_direct_absorption_at_1_per_μm_eV": 4.83, "onset_above_band_gap_eV": 0.1, "onset_of_direct_absorption_at_10_per_μm_eV": 4.96, "direct_absorption_at_589_nm_per_μm": 0, "efficiency_of_an_ideal_solar_cell_0.5_μm_thick_by_direct_absorption_percent": 0.0}, "structure": {"cell": {"a": 7.793, "b": 8.038, "c": 13.849, "beta": 92.76}, "sites": [["Ba", "4e", 0.1513, 0.2041, 0.001], ["H", "4e", 0.2817, 0.6635, 0.6759], ["I", "4e", 0.0299, 0.5095, 0.2318], ["I", "4e", 0.3219, 0.6696, 0.9667], ["I", "4e", 0.4335, 0.2054, 0.2715], ["O", "4e", 0.0071, 0.1889, 0.6701], ["O", "4e", 0.0527, 0.5469, 0.6526], ["O", "4e", 0.1623, 0.1031, 0.3287], ["O", "4e", 0.1804, 0.5526, 0.0415], ["O", "4e", 0.2329, 0.6277, 0.4874], ["O", "4e", 0.3375, 0.7019, 0.7367], ["O", "4e", 0.3378, 0.1005, 0.8045], ["O", "4e", 0.4031, 0.2152, 0.1421], ["O", "4e", 0.485, 0.1758, 0.4524]], "relaxed_in": "r²SCAN", "starting_structure": "a measured one from the Crystallography Open Database"}, "ground_state": {"method": "r²SCAN", "program": "dft", "energy_above_hull_meV_per_atom": 0, "magnetic_order": "none"}, "notes_on_the_results": {"notes": ["Every transition is moved up by 0.90 eV, which makes the least direct gap 4.82 eV, as in HSE06. The band gap in HSE06 is 4.74 eV, and without phonons nothing is absorbed between the two.", "The transition across r²SCAN's least direct gap, at a point near k = (0.22, 0, 0.11), is weak: its Kane energy 2|p|²/m is 0.54 eV, as a mean over polarisations. The first transition at that point whose mean Kane energy is 1 eV or more lies 0.36 eV higher.", "Some polarisation reaches 1 per μm at 4.82 eV, and at 4.92 eV all of them do, a spread of 0.09 eV. The first polarisation lies at 33° from a and the last at 32° from c, 88° apart.", "Up to 12 eV, the mean ε₂, smoothed by 0.1 eV, has peaks of 4.3 at 6.1 eV, 4.3 at 7.5 eV and 2.7 at 11.2 eV.", "Spin–orbit coupling, which is left out, narrows the least direct gap by 0.09 eV, and may move the onsets by as much.", "The onsets share the error of HSE06's gap. In our tests on crystals other than halides to which it gave 4 to 6 eV, HSE06 missed 14 measured band gaps by 0.4 eV on average, nearly always too narrow, and 28 edges of absorption by as much, either way.", "The remaining notes are on the crystal's structure and ground state.", "The ground state's band edges weren't searched for again with spin–orbit coupling, so its gap with that may be too wide."]}, "run_times": {"this_property": ["HSE06 single point with band energies (56 atoms, 8 k-points, bands at 6 k-points): 2.1 min on 32 vCPUs (Intel Xeon).", "r²SCAN single point with independent-particle optics (56 atoms, 24 k-points, 12-point k-mesh for the optics, 430 bands, k·p interpolation between the k-points): 2.2 min on 16 vCPUs (Intel Xeon).", "r²SCAN single point with independent-particle optics (56 atoms, 24 k-points, 1 k-point for the optics, 120 empty bands): 1.9 min on 16 vCPUs (Intel Xeon).", "Together these used 2.2 vCPU-hours."]}}